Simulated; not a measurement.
{"formula": "CaSb4Te7", "space_group": "P-3m1", "property": "electric field gradients and quadrupole couplings", "method": {"name": "r²SCAN+rVV10", "program": "dft", "known_error": "In our tests on 74 crystals, 83 quadrupole couplings of various elements lay typically 10% from the measured ones, and within 25% four times in five, though small ones can be far off."}, "notes": ["The gradients are for atoms at rest. Vzz is the tensor's principal value of largest size. A coupling is the size of eQVzz/h, for the isotope's tabulated quadrupole moment Q (Stone, IAEA, INDC(NDS)-0833, 2021). A site's number counts its element's sites in the structure's order.", "Spin–orbit coupling is left out, which can move the gradients at and beside Sb and Te. In our tests it moved some heavy elements' by next to nothing, and Bi's in Bi₂Se₃ by over half.", "The remaining notes are on the crystal's structure and ground state.", "Without spin–orbit coupling, a narrow gap in r²SCAN+rVV10 of a compound of Sb, Te, Hg or Tl can be too wide as well as too narrow.", "With spin–orbit coupling a gap in r²SCAN+rVV10 is usually too narrow, so it needn't be nearer the real one than the gap without."], "structure": {"cell": {"a": 4.317, "c": 24.433}, "sites": [["Ca", "1a", 0, 0, 0], ["Sb", "2d", "1/3", "2/3", 0.1604], ["Sb", "2d", "1/3", "2/3", 0.4197], ["Te", "1b", 0, 0, 0.5], ["Te", "2c", 0, 0, 0.2282], ["Te", "2d", "1/3", "2/3", 0.6491], ["Te", "2d", "1/3", "2/3", 0.9218]], "relaxed_in": "r²SCAN+rVV10", "starting_structure": "a calculated one, made by putting other elements into a structure from the Materials Project or the Crystallography Open Database and relaxing it with the learned potential PET-OMat"}, "values": {"sites": {"Ca": {"Vzz_1e21_V_per_m2": -0.62, "asymmetry": 0.0, "isotope": "43Ca", "quadrupole_coupling_size_MHz": 0.612, "highest_NQR_line_MHz": 0.131}, "Sb1": {"Vzz_1e21_V_per_m2": 1.17, "asymmetry": 0.0, "Vzz_axis": "along c", "isotope": "121Sb", "quadrupole_coupling_size_MHz": 15.4, "highest_NQR_line_MHz": 4.63}, "Sb2": {"Vzz_1e21_V_per_m2": 0.36, "asymmetry": 0.0, "Vzz_axis": "along c", "isotope": "121Sb", "quadrupole_coupling_size_MHz": 4.77, "highest_NQR_line_MHz": 1.43}, "Te1": {"Vzz_1e21_V_per_m2": 10.3, "asymmetry": 0.0}, "Te2": {"Vzz_1e21_V_per_m2": -7.12, "asymmetry": 0.0}, "Te3": {"Vzz_1e21_V_per_m2": -5.31, "asymmetry": 0.0}, "Te4": {"Vzz_1e21_V_per_m2": 10.8, "asymmetry": 0.0}}}, "ground_state": {"method": "r²SCAN+rVV10", "program": "dft", "energy_above_hull_meV_per_atom": 21, "magnetic_order": "none"}, "notes_on_the_results": {"notes": ["By Löwdin's projections, Sb1's p orbital along the axis of Vzz holds 0.88 electrons, and the two across it 0.90 each on average; Sb2's p orbital along the axis of Vzz holds 0.91 electrons, and the two across it 0.92 each on average. These counts move charge from anions to cations, so they compare only between sites with like neighbours, and to about 0.03 electron. In our tests an imbalance of under 0.2 electron followed the gradient poorly."]}, "run_times": {"this_property": ["r²SCAN+rVV10 single point with electric field gradients (12 atoms, 144 k-points): 30 s on 4 vCPUs (AMD EPYC).", "r²SCAN+rVV10 single point (12 atoms, 144 k-points): 41 s on 4 vCPUs (AMD EPYC).", "Together these used 4.7 vCPU-minutes."]}}